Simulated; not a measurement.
{"formula": "YbTe", "space_group": "Fm-3m", "property": "the elastic constants, and the bulk, shear and Young's moduli", "method": {"name": "small strains, starting from the crystal as relaxed in revPBE", "program": "our DFT code", "run_in": "revPBE", "as_run": ["Our DFT code strained the relaxed crystal, in revPBE."], "in_general": "The cell is strained slightly along each independent direction, its atoms are relaxed, and the elastic constants are read from the stresses, in the ground state's own method and magnetic order. The moduli are Hill's means for a dense polycrystal at 0 K. They say how a perfect crystal gives at first, and nothing of when it yields or breaks. Our DFT code, VASP or ABINIT gives the forces and stresses, and our own scripts fit the constants to them. Outside our DFT code they also relax the atoms, and they correct VASP's stress for its cutoff."}, "notes": ["Our DFT code strained the relaxed crystal, in revPBE."], "values": {"bulk_modulus_in_GPa": 34, "shear_modulus_in_GPa": 25, "Young's_modulus_in_GPa": 60}, "structure": {"cell": {"a": 6.383}, "sites": [["Yb", "4a", 0, 0, 0], ["Te", "4b", 0.5, 0.5, 0.5]], "relaxed_in": "revPBE", "starting_structure": "a measured one from the Crystallography Open Database"}, "notes_on_the_results": {"notes": ["Elastic constants in GPa (atoms relaxed under strains of about 2%): C₁₁ = 86.5, C₁₂ = 7.3, C₄₄ = 18.4.", "A polycrystal, by Hill's mean: bulk modulus 33.7 GPa, shear modulus 25.1 GPa, Young's modulus 60.4 GPa, Poisson's ratio 0.20."]}, "run_times": {"this_calculation": ["Our DFT code, revPBE relaxation in a fixed cell for the elastic constants, 2 runs (2 atoms, 18×18×18 k-mesh, 1 step): 9 to 23 s each on 16 vCPUs (Intel Xeon)."]}}